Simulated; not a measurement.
{"series": "dissociative adsorption, as the crystal changes (reaction: Si₂Cl₆(g) → SiCl₃* + SiCl₃*; face: (111)-2×2 with adatoms; cover of the other sites: none; site: an adatom and the nearest rest atom)", "what_changes": "the crystal", "about": "These values are gathered from the members' own records, and the series may have further members that aren't given here. A pair of members is compared in the methods that have both. The methods disagree on it if two put it in opposite orders, each by more than any stated margin, and it's otherwise too close to tell if one is within that margin. Signs are counted likewise. A percentage is null where the mean size is within the margin. Agreement between methods doesn't show that they're right.", "quantities": [{"quantity": "the reaction energy, in eV", "methods_and_checks": ["Plane-wave PAW DFT on slabs in the DFT code, with no zero-point terms. A learned potential proposed the structures, r²SCAN+rVV10 converged them, and any other method is a single point on those. This sort of step missed our check against measurements. Against 3 measured activation energies of hydrides' and HCl's sticking on Si(001) and Ge(001), with zero-point terms added and the lowest of our mechanisms for each, r²SCAN+rVV10 was off by 0.33 eV on average (98% of their mean size), and too low in each. On the same structures the error was 0.26 eV (77%) in HSE06-D3(BJ), 0.21 eV (62%) in rev-vdW-DF2, 0.19 eV (57%) in RPBE. An apparent activation energy of sticking is only a rough measure of the saddle's energy from the gas. RPBE has no dispersion term, so can put a state that dispersion binds, as it does a large adsorbed molecule, far too high. The methods' agreement is therefore also counted without it."], "members": [{"member": "Ge, at an adatom and the nearest rest atom (bare Ge and bare Ge)", "r²SCAN+rVV10": -1.71, "HSE06-D3(BJ)": -2.13, "rev-vdW-DF2": -1.39, "RPBE": -0.46}, {"member": "Si, at an adatom and the nearest rest atom (bare Si and bare Si)", "r²SCAN+rVV10": -2.53, "HSE06-D3(BJ)": -2.99, "rev-vdW-DF2": -2.37, "RPBE": -1.3}], "agreement": {"margin": 0.03, "all methods but RPBE": {"on_each_member's_sign": {"agree": 2, "disagree": 0}, "on_each_pair's_order": {"agree": 1, "disagree": 0}}, "all methods": {"on_each_member's_sign": {"agree": 2, "disagree": 0}, "on_each_pair's_order": {"agree": 1, "disagree": 0}}, "HSE06-D3(BJ) against r²SCAN+rVV10": {"on_each_member's_sign": {"agree": 2, "disagree": 0}, "on_each_pair's_order": {"agree": 1, "disagree": 0}, "mean_difference": -0.44, "mean_absolute_difference_as_percent_of_the_mean_size": 20.8, "mean_absolute_difference_in_changes_between_members_as_percent_of_their_mean_size": 4.9}, "rev-vdW-DF2 against r²SCAN+rVV10": {"on_each_member's_sign": {"agree": 2, "disagree": 0}, "on_each_pair's_order": {"agree": 1, "disagree": 0}, "mean_difference": 0.24, "mean_absolute_difference_as_percent_of_the_mean_size": 11.3, "mean_absolute_difference_in_changes_between_members_as_percent_of_their_mean_size": 19.5}, "RPBE against r²SCAN+rVV10": {"on_each_member's_sign": {"agree": 2, "disagree": 0}, "on_each_pair's_order": {"agree": 1, "disagree": 0}, "mean_difference": 1.24, "mean_absolute_difference_as_percent_of_the_mean_size": 58.5, "mean_absolute_difference_in_changes_between_members_as_percent_of_their_mean_size": 2.4}}}]}